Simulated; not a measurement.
{"formula": "MoTe2", "space_group": "Pmn2_1", "property": "relaxed structure and formation energy", "method": {"name": "r²SCAN+rVV10", "program": "dft", "known_error": "On layered crystals in our tests, it missed measured formation enthalpies by 0.08 eV per atom and volumes by 1.9% on average. Its competing phases and elements may have used any of our builds. Put on one zero, their energies agreed within 0.13 meV per atom in nine of ten, but about one magnetic run in fifty ended in another state."}, "notes": ["A learned potential took the relaxation's first steps, and DFT finished it. No distortion of lower symmetry was looked for, except any that an order of spins or orbitals brings, so the crystal may be unstable against one.", "The values with spin–orbit coupling rest on a further run, with no atom moved. All the others leave it out.", "The hull is built from a list of measured and predicted phases of these elements, in the same method. Most of those were relaxed by a learned potential and then loosely by DFT, which in a few left the potential's cell as it was.", "In our tests the cohesive energies of 22 transition metals missed by 0.4 eV per atom on average, and a compound carries its elements' errors in proportion.", "A label such as Mo1 counts that element's sites, in the structure's order.", "The formation energy is relative to bcc Mo and trigonal Te."], "caution": "Some of these results are doubtful; see the notes after them.", "structure": {"cell": {"a": 3.494, "b": 6.324, "c": 14.144}, "sites": [["Mo", "2a", 0, 0.0423, 0], ["Mo", "2a", 0, 0.5978, 0.4857], ["Te", "2a", 0, 0.2053, 0.3905], ["Te", "2a", 0, 0.3014, 0.8477], ["Te", "2a", 0, 0.6495, 0.095], ["Te", "2a", 0, 0.8554, 0.638]], "relaxed_in": "r²SCAN+rVV10", "before_relaxation": {"source": "a calculated one from the Alexandria database", "space_group": "Pmn2_1", "cell": {"a": 3.461, "b": 6.385, "c": 15.14}, "sites": [["Mo", "2a", 0, 0.0406, 0], ["Mo", "2a", 0, 0.5964, 0.4875], ["Te", "2a", 0, 0.2084, 0.396], ["Te", "2a", 0, 0.3005, 0.857], ["Te", "2a", 0, 0.6526, 0.0914], ["Te", "2a", 0, 0.8558, 0.6305]]}}, "values": {"formation_energy_eV_per_atom": -0.292, "energy_above_hull_meV_per_atom": 15, "cohesive_energy_eV_per_atom": 3.96, "band_gap_eV": 0.0, "states_at_fermi_level_per_eV_per_atom": 0.22, "unenhanced_sommerfeld_coefficient_mJ_per_K2_per_mol_of_atoms": 0.51, "density_g_per_cm3": 7.46, "volume_Å3_per_atom": 26.04, "magnetic_order": "none", "formation_energy_with_spin_orbit_eV_per_atom": -0.287, "band_gap_with_spin_orbit_eV": 0.0, "states_at_fermi_level_with_spin_orbit_per_eV_per_atom": 0.2, "dimensions_of_bonding": 2, "is_polar": true, "nearest_neighbours_Å": {"Mo–Te": 2.7}, "neighbours": {"Mo1": "6 Te at 2.70 to 2.82 Å and 2 Mo at 2.88 Å [MoTe₆ octahedron, angles 77 to 116°]", "Mo2": "6 Te (3 at 2.70, 2 at 2.81 and 1 at 2.82 Å) and 2 Mo at 2.88 Å [MoTe₆ octahedron, angles 77 to 116°]", "Te1": "3 Mo (2 at 2.81 and 1 at 2.82 Å)", "Te2": "3 Mo (2 at 2.70 and 1 at 2.71 Å)", "Te3": "3 Mo (2 at 2.81 and 1 at 2.82 Å)", "Te4": "3 Mo at 2.70 Å"}, "lowest_mixture_of_other_formulas": [{"formula": "MoTe3", "space_group": "P2_1/c", "share_of_atoms": 0.533, "formation_energy_eV_per_atom": -0.172, "structure_is_by_analogy": true}, {"formula": "Mo3Te4", "space_group": "R-3", "share_of_atoms": 0.467, "formation_energy_eV_per_atom": -0.291, "structure_is_from": "the Materials Project"}], "energy_above_that_mixture_meV_per_atom": -64}, "measured": ["Measured on MoTe2 (2H (alpha), P63/mmc): band gap 0.96 eV (77 K, scanning tunneling spectroscopy).", "Measured on MoTe2 (P63/mmc): band gap 0.85 eV (ionic gate spectroscopy).", "Measured on MoTe2 (P63/mmc): band gap 1.0 eV (indirect, bulk).", "Measured on MoTe2 (P63/mmc): cohesive energy 4.05 eV per atom (heats of formation).", "Measured on MoTe2 (2H (α), P63/mmc): density 7.8 g/cm³.", "Measured on MoTe2 (hexagonal, P63/mmc): density 7.7 g/cm³ (298 K).", "Measured on MoTe2 (P21/m): formation enthalpy -84 kJ/mol, or -0.2902 eV/atom (powder, 298.15 K, quoted from O'Hare and Hope).", "Measured on MoTe2 (P21/m): formation enthalpy -84 kJ/mol (powder, 298.15 K, quoted from O'Hare and Hope).", "Measured on Te2Mo (P63/mmc): volume 24.96 Å³/atom (diffraction)."], "notes_on_the_results": {"notes": ["The states at the Fermi level are averaged over about 0.1 eV. Its bands overlap so little that this average may be what gives it most of them, so they and the Sommerfeld coefficient are only rough.", "Through its 6 Te, each Mo shares edges with 6 Mo.", "The strongest bonds, judged by their lengths, form layers, and the shortest contact between those is Te–Te at 3.99 Å.", "The crystal lies 15 meV per atom above another structure of this formula, a measured one (COD 9009147) in space group P6_3/mmc. That structure has a formation energy of −0.306 eV per atom and 25.7 Å³ per atom, and is listed with 6 atoms in its primitive cell. On its own mesh of k-points, that structure's gap is 0.9 eV in r²SCAN+rVV10 (a full calculation, which looks between those k-points, may find it up to 1 eV narrower, or closed).", "No lower state came from starting with parallel spins.", "It has no gap, as the valence and conduction bands overlap, by at least 0.14 eV.", "With spin–orbit coupling it has no gap, as the valence and conduction bands overlap by at least 0.05 eV. Without it there is none, as they overlap by at least 0.14 eV. The two overlaps come from different k-points, so a change in them needn't all be the coupling's."]}, "run_times": {"relaxation_and_ground_state": ["The learned potential PET-MAD, first guess at the structure, which DFT may not use (12 atoms): 14 s on 4 vCPUs (AMD EPYC).", "r²SCAN+rVV10 single point, 2 runs (12 atoms): 21 s (108 k-points, light settings) and 32 s (30 k-points, spin-polarised) on 4 vCPUs (AMD EPYC).", "r²SCAN+rVV10 single point, 2 runs (12 atoms, 108 k-points, spin-polarised, light settings): 14 to 16 s each on 16 vCPUs (AMD EPYC).", "r²SCAN+rVV10 relaxation, 2 runs (12 atoms): 31 s (294 k-points, 4 steps) and 38 s (140 k-points, 10 steps) on 16 vCPUs (AMD EPYC).", "r²SCAN+rVV10 single point with band energies, 4 runs (12 atoms, 160 k-points): from 16 s (bands at 24 k-points) to 67 s (bands at 462 k-points) on 16 vCPUs (AMD EPYC), summing to 2.2 min.", "r²SCAN+rVV10 single point with density of states (12 atoms, 72 k-points, 576-point k-mesh for the density of states): 21 s on 16 vCPUs (AMD EPYC).", "r²SCAN+rVV10+SOC single point with density of states (12 atoms, 72 k-points, 576-point k-mesh for the density of states): 81 s on 16 vCPUs (AMD EPYC).", "r²SCAN+rVV10+SOC single point with band energies (12 atoms, 72 k-points, bands at 16 k-points): 43 s on 16 vCPUs (AMD EPYC).", "Together these used 1.7 vCPU-hours."]}}